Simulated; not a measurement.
{"formula": "TaRhGe", "space_group": "Pnma", "property": "optical response and colour of a metal", "method": {"name": "r²SCAN", "program": "dft", "known_error": "In our tests on 21 metals, its reflectance near 633 nm missed the measured one by 4 percentage points in the median, but by 19 to 28 in copper, TiN and AuAl₂, and in an earlier test by 38 in VN."}, "notes": ["The spectrum is that of independent particles, without local fields or spin–orbit coupling. The free electrons' damping isn't calculated, but taken as 0.1 eV. The transitions between bands are smeared by 0.1 eV, and their lifetimes, which would smooth peaks and dips, are left out.", "A reflectance is a flat surface's at normal incidence, and the colour is that of its mirror reflection in daylight. They and ε are means over polarisations. The film is free-standing and has that mean ε, and the sunlight is AM1.5G. The sphere is far smaller than the wavelength, and a value for a range is a mean over photon energy.", "The lowest plasmon is taken as the first energy at which ε₁ rises through zero with an ε₂ under 2, or under 5 if that zero is sharp. The strongest peak of energy loss can lie far higher. Over 8 eV ε₁ often grazes zero, so the plasmon can be many eV wide, and another zero could have counted. Its energy hasn't been tested against measurement.", "The remaining notes are on the crystal's structure and ground state.", "A real form can lie above another if it is made at high pressure or temperature. DFT can also misrank two forms, as r²SCAN puts rutile above anatase, and hcp Co above bcc."], "structure": {"cell": {"a": 6.432, "b": 3.827, "c": 7.426}, "sites": [["Ta", "4c", 0.0279, 0.25, 0.1777], ["Rh", "4c", 0.1436, 0.25, 0.5632], ["Ge", "4c", 0.26, 0.25, 0.8759]], "relaxed_in": "r²SCAN", "starting_structure": "a calculated one from the Materials Project"}, "values": {"unscreened_plasma_energy_of_free_electrons_eV": 1.56, "least_unscreened_plasma_energy_over_polarisations_eV": 1.39, "polarisation_of_plasmon_and_onset": "along b", "lowest_plasmon_eV": 22.2, "interband_onset_eV": null, "reflectance_percent": {"450 nm": 49, "550 nm": 54, "633 nm": 54, "650 nm": 55}, "permittivity_at_633_nm": {"ε1": 5.7, "ε2": 24}, "interband_ε2": {"0.5 eV": 39, "0.75 eV": 41, "1 eV": 33, "1.25 eV": 34, "1.5 eV": 37, "2 eV": 24, "3 eV": 18, "5 eV": 9.9}, "colour_CIELAB": {"L*": 78, "a*": -2, "b*": 4, "C*": 4}, "sunlight_absorbed_by_an_opaque_piece_percent": 44, "daylight_through_a_10_nm_film_percent": 18, "width_of_hyperbolic_range_eV": 0.0, "absorption_of_a_small_sphere_in_water_um2_per_um3": {"400 to 700 nm": 12, "700 to 1350 nm": 3.2}, "mean_interband_ε2_from_800_to_2500_nm": 37}, "ground_state": {"method": "r²SCAN", "program": "dft", "energy_above_hull_meV_per_atom": 27, "magnetic_order": "none"}, "notes_on_the_results": {"notes": ["The free electrons' plasma energy is 1.56 eV (1.5 along a, 1.8 along b and 1.4 along c). The plasmon is given for light polarised along b, where the crystal conducts best. That polarisation's ε₁ first rises through zero at 0.15 eV, but with an ε₂ of 105 that is too damped to count as a plasmon. The lowest zero that is sharp, or has little loss, is the plasmon at 22.20 eV.", "Up to 8 eV, the mean ε₂ of the transitions between bands has a local peak of 41 at 0.8 eV. For light polarised along b, the ε₂ of the transitions between bands is already over 1 at 0.3 eV, the lowest energy that is looked at, so no onset is given. A clear window, in which it stays under 1 just above the plasmon, is looked for only where the plasmon lies under 5 eV.", "At 633 nm, depending on the polarisation, it reflects 52% along a, 55% along b and 55% along c, a contrast of 3 points.", "The absorption of a small sphere of it in water has no strong, clear peak between 0.5 and 5 eV, but rises to 43 μm² per μm³ by 5 eV. The sphere's plasmon needs ε₁ near −3.5 and a small ε₂.", "From 3.25 eV to 4.76 eV, ε₁ is negative for one polarisation and positive for another, and that is the widest of several such stretches. But to count as hyperbolic it has to be larger in size than ε₂ in both, and no such range is 0.05 eV wide. Within that stretch it comes nearest at 4.12 eV, where ε is 1.5 + 12i along a, 2.7 + 11i along b and −3.3 + 12i along c.", "The remaining notes are on the crystal's structure and ground state.", "The crystal lies 27 meV per atom above another structure of this formula, one built by analogy with a form of TaRhSn, in space group F-43m."]}, "run_times": {"this_property": ["r²SCAN single point with independent-particle optics (12 atoms, 320 k-points, 96 empty bands): 41 min on 4 vCPUs (AMD EPYC)."]}}